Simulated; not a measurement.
{"formula": "Zr3PdGa3", "space_group": "C2/m", "property": "optical response and colour of a metal", "method": {"name": "r²SCAN", "program": "dft", "known_error": "In our tests on 21 metals, its reflectance near 633 nm missed the measured one by 4 percentage points in the median, but by 19 to 28 in copper, TiN and AuAl₂, and in an earlier test by 38 in VN."}, "notes": ["The spectrum is that of independent particles, without local fields or spin–orbit coupling. The free electrons' damping isn't calculated, but taken as 0.1 eV. The transitions between bands are smeared by 0.1 eV, and their lifetimes, which would smooth peaks and dips, are left out.", "A reflectance is a flat surface's at normal incidence, and the colour is that of its mirror reflection in daylight. They and ε are means over polarisations. The film is free-standing and has that mean ε, and the sunlight is AM1.5G. The sphere is far smaller than the wavelength, and a value for a range is a mean over photon energy.", "The lowest plasmon is taken as the first energy at which ε₁ rises through zero with an ε₂ under 2, or under 5 if that zero is sharp. The strongest peak of energy loss can lie far higher. Over 8 eV ε₁ often grazes zero, so the plasmon can be many eV wide, and another zero could have counted. Its energy hasn't been tested against measurement."], "structure": {"cell": {"a": 10.332, "b": 4.017, "c": 13.261, "beta": 109.49}, "sites": [["Zr", "4i", 0.0215, 0, 0.3754], ["Zr", "4i", 0.1087, 0, 0.9216], ["Zr", "4i", 0.237, 0, 0.2254], ["Pd", "4i", 0.2674, 0, 0.6005], ["Ga", "4i", 0.3762, 0, 0.4508], ["Ga", "4i", 0.3848, 0, 0.9266], ["Ga", "4i", 0.479, 0, 0.7717]], "relaxed_in": "r²SCAN", "starting_structure": "a calculated one from the Alexandria database"}, "values": {"unscreened_plasma_energy_of_free_electrons_eV": 2.75, "least_unscreened_plasma_energy_over_polarisations_eV": 2.38, "polarisation_of_plasmon_and_onset": "in the direction in which the crystal conducts best", "lowest_plasmon_eV": 15.68, "interband_onset_eV": null, "reflectance_percent": {"450 nm": 42, "550 nm": 46, "633 nm": 50, "650 nm": 51}, "permittivity_at_633_nm": {"ε1": -0.05, "ε2": 16}, "interband_ε2": {"0.5 eV": 61, "0.75 eV": 46, "1 eV": 34, "1.25 eV": 25, "1.5 eV": 21, "2 eV": 15, "3 eV": 12, "5 eV": 9.1}, "plasmonic_quality_−ε1/ε2_at_633_nm": 0.0, "colour_CIELAB": {"L*": 74, "a*": 2, "b*": 4, "C*": 4}, "sunlight_absorbed_by_an_opaque_piece_percent": 46, "daylight_through_a_10_nm_film_percent": 31, "width_of_hyperbolic_range_eV": 0.0, "absorption_of_a_small_sphere_in_water_um2_per_um3": {"400 to 700 nm": 17, "700 to 1350 nm": 6.2}, "mean_interband_ε2_from_800_to_2500_nm": 35}, "ground_state": {"method": "r²SCAN", "program": "dft", "energy_above_hull_meV_per_atom": 33, "magnetic_order": "none"}, "notes_on_the_results": {"notes": ["The free electrons' plasma energy is 2.75 eV (3.0 at 13° from a, 2.9 along b and 2.4 at 33° from c). The plasmon is given for light polarised in the direction in which the crystal conducts best. That polarisation's ε₁ first rises through zero at 1.54 eV, but with an ε₂ of 20 that is too damped to count as a plasmon. The lowest zero that is sharp, or has little loss, is the plasmon at 15.68 eV.", "Up to 8 eV, the mean ε₂ of the transitions between bands has a local peak of 11 at 6.1 eV. For light polarised in the direction in which the crystal conducts best, the ε₂ of the transitions between bands is already over 1 at 0.3 eV, the lowest energy that is looked at, so no onset is given. A clear window, in which it stays under 1 just above the plasmon, is looked for only where the plasmon lies under 5 eV.", "At 633 nm, by axis, ε is −1.8 + 17i nearly perpendicular to the bc plane, −0.35 + 17i along b and 2.0 + 13i at 3° from c. Depending on the polarisation, the reflectance runs from 44 to 53%, a contrast of 9 points.", "The absorption of a small sphere of it in water has no strong, clear peak between 0.5 and 5 eV, but rises to 42 μm² per μm³ by 5 eV. The sphere's plasmon needs ε₁ near −3.5 and a small ε₂.", "From 0.61 eV to 1.74 eV, ε₁ is negative for one polarisation and positive for another, and that is the widest of several such stretches. But to count as hyperbolic it has to be larger in size than ε₂ in both, and no such range is 0.05 eV wide. Within that stretch it comes nearest at 0.80 eV, where ε is −15 + 54i at 9° from c and 6.7 + 40i along b."]}, "run_times": {"this_property": ["r²SCAN single point with independent-particle optics (14 atoms, 288 k-points, 144-point k-mesh for the optics, 211 bands, k·p interpolation between the k-points): 83 s on 16 vCPUs (AMD EPYC)."]}}